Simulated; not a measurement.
{"formula": "BaAgRhCl6", "space_group": "P312", "property": "refractive index and optical absorption", "method": {"name": "r²SCAN+rVV10 by independent particles, moved to HSE06's gap, without excitons, local fields, phonons or spin–orbit coupling", "program": "dft", "known_error": "In our tests on 54 crystals with direct gaps over 1.2 eV, it missed the refractive index measured below the gap by 3% on average, while Abbe numbers were about a quarter too high, and absorption near the edge was often only half the measured."}, "notes": ["If this gap lies between the filled and the empty d levels of Rh, excitations within that shell can absorb light far below it.", "The onsets share the error of HSE06's gap. In our tests on 13 compounds of Ru, Rh or Os without moments, to which it gave under 2.3 eV, HSE06's gap was always wider than the measured one, by 0.35 eV on average.", "Coordinates of k are in the reciprocal axes of the conventional cell.", "The remaining notes are on the crystal's structure and ground state.", "r²SCAN+rVV10 puts Cu's and Ag's filled d levels too high, so such a compound's gap is typically 1 to 2 eV too narrow, and can close."], "structure": {"cell": {"a": 6.715, "c": 6.28}, "sites": [["Ag", "1a", 0, 0, 0], ["Ba", "1d", "1/3", "2/3", 0.5], ["Rh", "1e", "2/3", "1/3", 0], ["Cl", "6l", 0.3745, 0.0559, 0.7833]], "relaxed_in": "r²SCAN+rVV10", "starting_structure": "a calculated one from the Alexandria database"}, "values": {"refractive_index_at_long_wavelengths": 1.91, "electronic_permittivity": 3.65, "refractive_index_at_589_nm": 1.98, "refractive_index_at_589_nm_by_polarisation": {"across c": 1.99, "along c": 1.94}, "birefringence_at_long_wavelengths": 0.034, "birefringence_at_589_nm": 0.048, "abbe_number": 15, "onset_of_direct_absorption_at_1_per_μm_eV": 3.02, "onset_above_band_gap_eV": 0.16, "onset_of_direct_absorption_at_10_per_μm_eV": 3.15, "direct_absorption_at_589_nm_per_μm": 0, "efficiency_of_an_ideal_solar_cell_0.5_μm_thick_by_direct_absorption_percent": 4.0}, "ground_state": {"method": "r²SCAN+rVV10", "program": "dft", "energy_above_hull_meV_per_atom": 92, "magnetic_order": "none"}, "notes_on_the_results": {"notes": ["Every transition is moved up by 1.25 eV, which makes the least direct gap 2.93 eV, as in HSE06. The band gap in HSE06 is 2.85 eV, and without phonons nothing is absorbed between the two.", "The transition across r²SCAN+rVV10's least direct gap, at a point near k = (0.33, 0.33, 0.05), is forbidden or nearly so: its Kane energy 2|p|²/m is under 0.01 eV. No transition at that point up to 3.0 eV higher has a mean Kane energy of 1 eV.", "The polarisations' onsets lie close together: their spread, from where one reaches 1 per μm to where all do, is 0.02 eV.", "Up to 10 eV, the mean ε₂, smoothed by 0.1 eV, has 6 peaks, of which the lowest in energy and the most prominent are 1.1 at 3.2 eV, 4.9 at 5.3 eV, 6.7 at 6.8 eV and 3.4 at 8.7 eV.", "Sunlight (AM1.5G) offers 2.7 mA/cm² above the band gap of 2.85 eV, of which a film 500 nm thick on a mirror, with no reflection at its front, absorbs 1.7 by direct transitions. With only the radiative loss of a perfect absorber with that gap, a film's efficiency would be 4.0%."]}, "run_times": {"this_property": ["HSE06 single point with band energies (9 atoms, 4×4×4 k-mesh, bands at 5 k-points): 48 s on 16 vCPUs (Intel Xeon).", "r²SCAN+rVV10 single point with independent-particle optics (9 atoms, 81 k-points, 99 bands, k·p interpolation between the k-points): 39 s on 4 vCPUs (Intel Xeon).", "r²SCAN+rVV10 single point with independent-particle optics (9 atoms, 81 k-points, 1 k-point for the optics, 27 empty bands): 25 s on 4 vCPUs (Intel Xeon).", "Together these used 17 vCPU-minutes."]}}